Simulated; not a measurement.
{"formula": "HgCdSeS", "space_group": "R3m", "property": "point defect", "of": {"defect": "Hg on Cd's site"}, "method": {"name": "r²SCAN+rVV10 supercell at one k-point, searched from several starting structures in PBEsol, corrected for its size, and set against HSE06's band edges", "program": "VASP 6.6.1, with our DFT code for the band edges and the permittivity, and pydefect 0.10.1 for the correction"}, "notes": ["An electron that might trap itself beside it wasn't sought. Only the nearest neighbours are listed, so longer bonds may be left out.", "The remaining notes are on the crystal's structure and ground state.", "The ground state's two gaps alone don't show whether spin–orbit coupling has inverted the bands."], "caution": "Some of these results are doubtful; see the notes after them.", "values": {"host_band_gap_eV": 0.69, "stable_charges": [0], "transition_levels": [], "formation_energy_with_fermi_level_at_valence_band_top_eV": {"0": 0.02}, "formation_energy_with_fermi_level_in_mid_gap_eV": 0.02, "growth_for_these_energies": {"favours_the_defect": "most", "chemical_potentials_from_elements_at_0_K_eV": {"Hg": 0.0, "Cd": -1.09}, "in_equilibrium_with": ["the phases into which the crystal would decompose, in its place", "solid CdS from the Materials Project", "solid HgS from the Materials Project"]}, "opposite_growth": {"chemical_potentials_from_elements_at_0_K_eV": {"Hg": 0.0, "Cd": -0.95}, "in_equilibrium_with": ["the phases into which the crystal would decompose, in its place", "solid HgSe from the Materials Project", "solid CdSe from the Materials Project"], "adds_to_formation_energy_eV": 0.14}}, "structure": {"cell": {"a": 4.239, "c": 20.782}, "sites": [["Hg", "3a", 0, 0, 0], ["Cd", "3a", 0, 0, 0.4917], ["Se", "3a", 0, 0, 0.6192], ["S", "3a", 0, 0, 0.1227]], "relaxed_in": "r²SCAN+rVV10", "starting_structure": "a calculated one from the Alexandria database"}, "ground_state": {"method": "r²SCAN+rVV10", "program": "our DFT code", "energy_above_hull_meV_per_atom": 37, "magnetic_order": "none"}, "notes_on_the_results": {"notes": ["Charges from +2 to −2 were calculated, in a supercell of 48 atoms whose images lie 11.2 Å apart. There, at one mean-value k-point, away from Γ, VASP relaxed 17 defect structures with PBEsol, and then, with r²SCAN+rVV10, the best at each charge that the defect held. A relaxation stops, often at its first step in the second functional, once it is predicted to gain under 4 meV more in the first or 8 meV in the second, and that gain is counted. One that runs out of steps may have up to 50 meV left. The size correction (after Kumagai and Oba) uses a static permittivity of 13.1 to 15.6 by axis, from our DFT code's perturbation theory with r²SCAN. That functional gives this crystal a direct gap of only 0.21 eV, so the permittivity is a rough one, from a coarse k-mesh that avoids the points of high symmetry.", "Aligned by the mean electrostatic potential, HSE06's valence-band top lies 0.26 eV below r²SCAN+rVV10's, and its conduction-band bottom 0.28 eV above r²SCAN+rVV10's, whose gap is 0.16 eV with the supercell's settings. These values leave out spin–orbit coupling, which narrows the ground state's gap by 0.08 eV. Unless it is said below, a deep level stays put while those edges move, so its depth changes by that edge's shift.", "The defect is neutral at every Fermi level, with no level in the gap.", "At a charge of 0, it has 3 S at 2.58 Å and 1 Se at 2.67 Å, where Cd had 3 S at 2.56 Å and 1 Se at 2.65 Å.", "These energies put the crystal 37 meV per atom above its competing phases of other formulas, so it is taken as level with them, which narrows the chemical potentials' range or fixes them.", "With the Fermi level at the valence-band top, the formation energy is 1.37 eV at a charge of +2. By these runs that charge is never stable, and in a larger cell the defect may not keep it.", "The remaining notes are on the crystal's structure and ground state.", "In r²SCAN+rVV10, a gap as narrow as this crystal's is often half the real one, or less."], "on_the_method": {"known_error": "This sort of defect wasn't checked systematically, but donors' levels deeper than 0.1 eV were 0.4 eV from measured ones on average, and anion vacancies' 0.6 eV; formation energies were 0.5 eV off for Schottky and Frenkel pairs, nearly all in halides, and a like calculation of neutral oxygen vacancies was 0.8 eV off."}}, "run_times": {"this_property": ["Our DFT code, r²SCAN single point, 2 runs (4 atoms): 6 s (108 k-points) and 12 s (392 k-points) on 4 vCPUs (AMD EPYC).", "Our DFT code, r²SCAN single point with band energies, 4 runs (4 atoms, 242 k-points): from 7 s (bands at 12 k-points) to 20 s (bands at 150 k-points) on 4 vCPUs (AMD EPYC), summing to 45 s.", "Our DFT code, HSE06 single point with band energies, 2 runs (4 atoms, 196 k-points): 29 s (bands at 1 k-point) and 58 s (bands at 3 k-points) on 16 vCPUs (AMD EPYC).", "Our DFT code, r²SCAN single point with band energies (4 atoms, 196 k-points, bands at 4 k-points): 8 s on 4 vCPUs (Intel Xeon Platinum 8488C).", "Our DFT code, r²SCAN DFPT permittivity and Born charges with their ground state (4 atoms, 108 k-points): 4.6 min on 4 vCPUs (Intel Xeon Platinum 8259CL).", "Our DFT code, r²SCAN DFPT Γ-point phonons with their ground state (4 atoms, 108 k-points): 3.9 min on 4 vCPUs (Intel Xeon 6975P-C).", "pydefect, finite-size charge corrections, 14 runs: 2 to 3 s each on 4 vCPUs (AMD EPYC), summing to 34 s.", "Its runs, timed or not, include those on the perfect crystal, and any on an element, but not those behind its hull of competing phases."]}}